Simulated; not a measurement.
{"formula": "Ba4B2ON4", "space_group": "Cmce", "property": "band gap under pressure", "method": {"name": "r²SCAN, from cells of slightly less and more volume with the shape and atoms relaxed, at 0 K", "program": "dft", "known_error": "In our tests of r²SCAN on nine mostly stiff crystals without moments, the gap's dE/d ln V was on average 1.0 eV from the measured one and its dE/dP 7 meV per GPa, though a soft crystal's error per GPa can be many times that."}, "notes": ["The remaining notes are on the crystal's structure and ground state.", "The gap in r²SCAN is typically 20 to 30% too narrow, by our tests."], "caution": "Some of these results are doubtful; see the notes after them.", "structure": {"cell": {"a": 15.813, "b": 7.295, "c": 7.323}, "sites": [["Ba", "8d", 0.1741, 0, 0], ["Ba", "8f", 0, 0.1936, 0.3065], ["B", "8d", 0.3623, 0, 0], ["O", "4a", 0, 0, 0], ["N", "16g", 0.1342, 0.13, 0.6289]], "relaxed_in": "r²SCAN", "starting_structure": "a measured one from the Crystallography Open Database"}, "values": {"gap_slope_with_pressure_meV_per_GPa": 14.3, "gap_slope_with_log_volume_eV": -0.84, "least_direct_gap_slope_with_log_volume_eV": -1.42, "hydrostatic_bulk_modulus_GPa": 58.7}, "ground_state": {"method": "r²SCAN", "program": "dft", "energy_above_hull_meV_per_atom": 0, "band_gap_eV": 3.24, "magnetic_order": "none"}, "notes_on_the_results": {"notes": ["With 2% less and more volume (steps of 0.02 in ln V), and the shape and atoms relaxed, the pressure changes by +1.24 and −1.11 GPa, which is a bulk modulus of 58.7 GPa. Each 1% of volume changes a by 0.30%, b by 0.35% and c by 0.35%.", "The r²SCAN gap changes by +15 meV when squeezed and by −18 meV when stretched, so dE/d ln V is −0.84 eV and dE/dP is 14.3 meV per GPa.", "The least direct gap changes by +27 meV when squeezed and by −30 meV when stretched, so its dE/d ln V is −1.42 eV and its dE/dP is 24.2 meV per GPa.", "A slope of under 1 eV in the volume is within the method's error, so even its sign is unsure."]}, "run_times": {"this_property": ["r²SCAN relaxation in a fixed cell, 6 runs (22 atoms, 90 k-points): from 9 s (1 step) to 19 s (5 steps) on 16 vCPUs (AMD EPYC), summing to 91 s.", "r²SCAN single point with band energies, 3 runs (22 atoms, bands at 34 k-points): from 9 s to 10 s (both of those: 36 k-points) on 16 vCPUs (AMD EPYC), summing to 28 s.", "Together these used 32 vCPU-minutes."]}}